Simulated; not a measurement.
{"formula": "K3Y2PaS6", "space_group": "C2/m", "property": "band gap", "method": {"name": "HSE06, without phonons or spin–orbit coupling", "program": "dft", "known_error": "In our tests HSE06 left no gap in two magnets that are measured to have one of about 1 eV or more."}, "notes": ["The calculation keeps the crystal's symmetry, so it could miss a gap that needs orbitals or charges to order, or atoms to pair.", "The remaining notes are on the crystal's structure and ground state.", "Few compounds of Pa have been made, so a missing competing phase is likelier than usual.", "A partly filled 5f shell has several states in r²SCAN, and a calculation can end in one that is up to 0.1 eV per atom above the lowest, with another gap and another ranking of the magnetic orders.", "r²SCAN puts the filled 5f levels of protactinium too high and the empty ones too low, which can close a gap.", "r²SCAN+rVV10 can give a metal moments that are too large, or that the real one lacks, and can choose the wrong order."], "caution": "The crystal's structure or ground state is in some doubt; see the notes after the results.", "structure": {"cell": {"a": 6.978, "b": 12.084, "c": 7.649, "beta": 107.7}, "sites": [["K", "2a", 0, 0, 0], ["K", "4g", 0, 0.3326, 0], ["Y", "4h", 0, 0.1667, 0.5], ["Pa", "2d", 0, 0.5, 0.5], ["S", "4i", 0.2357, 0, 0.7076], ["S", "8j", 0.236, 0.3333, 0.7074]], "relaxed_in": "r²SCAN+rVV10", "starting_structure": "a calculated one from the Alexandria database"}, "values": {"band_gap_eV": 0.0}, "ground_state": {"method": "r²SCAN+rVV10", "program": "dft", "energy_above_hull_meV_per_atom": 43, "band_gap_eV": 0.0, "band_gap_with_spin_orbit_eV": 0.0, "magnetic_order": "antiferromagnetic"}, "notes_on_the_results": {"notes": ["The remaining notes are on the crystal's structure and ground state.", "The ground state's moments on protactinium are the spins alone, without the orbital moments that spin–orbit coupling brings. The real moments on protactinium, and their order, may be quite different, or they may vanish."]}, "run_times": {"this_property": ["HSE06 single point with band energies, 2 runs (24 atoms, 30 k-points, bands at 11 k-points, spin-polarised): 87 min to 2.0 h each on 32 vCPUs (Intel Xeon).", "PBEsol+U single point, 3 runs (24 atoms, 9 k-points, spin-polarised): 26 to 62 s each on 4 vCPUs (Intel Xeon), summing to 2.1 min.", "PBEsol+U search for the lowest filling of the orbitals (24 atoms, 9 k-points, spin-polarised, light settings): 2.4 min on 4 vCPUs (Intel Xeon).", "Together these used 111 vCPU-hours."]}}